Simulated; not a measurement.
{"series": "Permittivity and gap: Ruddlesden–Popper Sr₂TiO₄ with 1 M for Sr in 4 formula units, stress-free", "what_changes": "M", "about": "These values are gathered from the members' own records, and the series may have further members that aren't given here. A pair of members is compared in the methods that have both. The methods disagree on it if two put it in opposite orders, each by more than any stated margin, and it's otherwise too close to tell if one is within that margin. Signs are counted likewise. A percentage is null where the mean size is within the margin. Agreement between methods doesn't show that they're right.", "quantities": [{"quantity": "1000 over the mean static permittivity", "methods_and_checks": ["DFT in VASP at 0 K, in small ordered cells, from structures that the learned potential PET-MAD proposed. Each functional has its own relaxations. A ferroelectric cell's permittivity is that of one frozen domain. So a dopant or strain that makes it more polar can lower it here, and yet raise it at room temperature, by bringing the Curie point nearer. No such permittivity has a check against measurements. Of the checks against measurements that bear on such cells, r²SCAN+rVV10 passed 2 and missed 3, as the members' records say. It missed the check of changes with doping and alloying. A doped cell is one arrangement in one shape of cell, either of which can decide the sign of a change."], "members": [{"member": "Ba", "note": "By formal charges, its ions' shifts give a polarisation in µC/cm² of 1 in r²SCAN+rVV10, 1 in PBEsol and 1 in the LDA. Its own record lists a doubt.", "r²SCAN+rVV10": 15.5, "PBEsol": 12.1, "LDA": 16.5}, {"member": "Ca", "note": "By formal charges, its ions' shifts give a polarisation in µC/cm² of 3.6 in r²SCAN+rVV10, 4.6 in PBEsol and 4.2 in the LDA. Its own record lists a doubt.", "r²SCAN+rVV10": 18.8, "PBEsol": 16.7, "LDA": 20.5}, {"member": "Pb", "note": "By formal charges, its ions' shifts give a polarisation in µC/cm² of 4.7 in r²SCAN+rVV10, 4.4 in PBEsol and 4.1 in the LDA. Its own record lists a doubt.", "r²SCAN+rVV10": 17.2, "PBEsol": 14.4, "LDA": 17.8}], "agreement": {"margin": 0.4, "all methods": {"on_each_member's_sign": {"agree": 3, "disagree": 0}, "on_each_pair's_order": {"agree": 3, "disagree": 0}}, "PBEsol against r²SCAN+rVV10": {"on_each_member's_sign": {"agree": 3, "disagree": 0}, "on_each_pair's_order": {"agree": 3, "disagree": 0}, "mean_difference": -2.77, "mean_absolute_difference_as_percent_of_the_mean_size": 16.1, "mean_absolute_difference_in_changes_between_members_as_percent_of_their_mean_size": 39.4}, "LDA against r²SCAN+rVV10": {"on_each_member's_sign": {"agree": 3, "disagree": 0}, "on_each_pair's_order": {"agree": 3, "disagree": 0}, "mean_difference": 1.1, "mean_absolute_difference_as_percent_of_the_mean_size": 6.4, "mean_absolute_difference_in_changes_between_members_as_percent_of_their_mean_size": 33.3}}}, {"quantity": "the permittivity between fields of ±1 MV/cm along the most polarisable axis", "methods_and_checks": ["DFT in VASP at 0 K, in small ordered cells, from structures that the learned potential PET-MAD proposed. Each functional has its own relaxations. Of the checks against measurements that bear on such cells, r²SCAN+rVV10 passed none and missed 1, as the members' records say. A doped cell is one arrangement in one shape of cell, either of which can decide the sign of a change."], "members": [{"member": "Ba", "note": "Its own record lists a doubt.", "r²SCAN+rVV10": 79.1, "PBEsol": 96.2, "LDA": 76.3}, {"member": "Ca", "note": "Its own record lists a doubt.", "r²SCAN+rVV10": 75.2, "PBEsol": 79.6, "LDA": 64.1}, {"member": "Pb", "note": "Its own record lists a doubt.", "r²SCAN+rVV10": 80.2, "PBEsol": 94.4, "LDA": 76.8}], "agreement": {"margin": 2.3, "all methods": {"on_each_member's_sign": {"agree": 3, "disagree": 0}, "on_each_pair's_order": {"agree": 2, "disagree": 0, "too_close_to_tell": 1}}, "PBEsol against r²SCAN+rVV10": {"on_each_member's_sign": {"agree": 3, "disagree": 0}, "on_each_pair's_order": {"agree": 2, "disagree": 0, "too_close_to_tell": 1}, "mean_difference": 11.9, "mean_absolute_difference_as_percent_of_the_mean_size": 15.2, "mean_absolute_difference_in_changes_between_members_as_percent_of_their_mean_size": 254.0}, "LDA against r²SCAN+rVV10": {"on_each_member's_sign": {"agree": 3, "disagree": 0}, "on_each_pair's_order": {"agree": 2, "disagree": 0, "too_close_to_tell": 1}, "mean_difference": -5.77, "mean_absolute_difference_as_percent_of_the_mean_size": 7.4, "mean_absolute_difference_in_changes_between_members_as_percent_of_their_mean_size": 166.0}}}, {"quantity": "the gap, in eV", "methods_and_checks": ["DFT in VASP at 0 K, in small ordered cells, from structures that the learned potential PET-MAD proposed. Each functional has its own relaxations, but for the hybrids and any G₀W₀, which are on the r²SCAN+rVV10 structures. Of the checks against measurements that bear on such cells, HSE06 passed 1 and missed none, as the members' records say. A doped cell is one arrangement in one shape of cell, either of which can decide the sign of a change."], "members": [{"member": "Ba", "note": "Its own record lists a doubt.", "r²SCAN+rVV10": 2.39, "PBEsol": 1.96, "LDA": 1.94, "HSE06": 3.52, "dielectric-dependent hybrid": 3.77}, {"member": "Ca", "note": "Its own record lists a doubt.", "r²SCAN+rVV10": 2.41, "PBEsol": 1.99, "LDA": 1.99, "HSE06": 3.53, "dielectric-dependent hybrid": 3.8}, {"member": "Pb", "note": "Its own record lists a doubt.", "r²SCAN+rVV10": 1.47, "PBEsol": 1.13, "LDA": 1.01, "HSE06": 2.3, "dielectric-dependent hybrid": 2.53}], "agreement": {"margin": 0.02, "all methods": {"on_each_member's_sign": {"agree": 3, "disagree": 0}, "on_each_pair's_order": {"agree": 2, "disagree": 0, "too_close_to_tell": 1}}, "PBEsol against r²SCAN+rVV10": {"on_each_member's_sign": {"agree": 3, "disagree": 0}, "on_each_pair's_order": {"agree": 2, "disagree": 0, "too_close_to_tell": 1}, "mean_difference": -0.397, "mean_absolute_difference_as_percent_of_the_mean_size": 19.0, "mean_absolute_difference_in_changes_between_members_as_percent_of_their_mean_size": 9.6}, "LDA against r²SCAN+rVV10": {"on_each_member's_sign": {"agree": 3, "disagree": 0}, "on_each_pair's_order": {"agree": 2, "disagree": 0, "too_close_to_tell": 1}, "mean_difference": -0.443, "mean_absolute_difference_as_percent_of_the_mean_size": 21.2, "mean_absolute_difference_in_changes_between_members_as_percent_of_their_mean_size": 4.3}, "HSE06 against r²SCAN+rVV10": {"on_each_member's_sign": {"agree": 3, "disagree": 0}, "on_each_pair's_order": {"agree": 2, "disagree": 0, "too_close_to_tell": 1}, "mean_difference": 1.03, "mean_absolute_difference_as_percent_of_the_mean_size": 49.1, "mean_absolute_difference_in_changes_between_members_as_percent_of_their_mean_size": 31.9}, "dielectric-dependent hybrid against r²SCAN+rVV10": {"on_each_member's_sign": {"agree": 3, "disagree": 0}, "on_each_pair's_order": {"agree": 2, "disagree": 0, "too_close_to_tell": 1}, "mean_difference": 1.28, "mean_absolute_difference_as_percent_of_the_mean_size": 61.1, "mean_absolute_difference_in_changes_between_members_as_percent_of_their_mean_size": 35.1}}}]}